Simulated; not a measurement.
{"formula": "BePo", "space_group": "F-43m", "property": "Bader charges", "method": {"name": "r²SCAN, with Bader's analysis of the density", "program": "our DFT code", "known_error": "In our tests on over 100 crystals, our DFT code's and VASP's mean charges of an element differed by 0.01 e in the median, and by about 0.3 e at most, in perchlorates, where our DFT code's match a calculation with all the electrons."}, "notes": ["A Bader charge is not an oxidation state: in a salt it's usually smaller, and in an alloy it also counts how the atoms share the space.", "Our own script averages the atoms' charges, and gives any maximum of the density on a bond between two like atoms of a non-metal or metalloid to those atoms.", "The values leave out spin–orbit coupling.", "The remaining notes are on the crystal's structure and ground state.", "Nearly all the compounds of Po from which the hull is built are copies of like elements' compounds, so a missing competing phase is likelier than usual.", "Without spin–orbit coupling, the gap in r²SCAN of a compound of Pb, Bi or Po can be far wider than the real one, as it is in PbTe and Bi₂Te₃.", "With spin–orbit coupling a gap in r²SCAN is usually too narrow, so it needn't be nearer the real one than the gap without."], "structure": {"cell": {"a": 5.87}, "sites": [["Be", "4a", 0, 0, 0], ["Po", "4c", 0.25, 0.25, 0.25]], "relaxed_in": "r²SCAN", "starting_structure": "a calculated one from the Materials Cloud three-dimensional crystals database, as copied in the data set Massive Atomic Diversity"}, "values": {"mean_charges_e": {"Be": 1.47, "Po": -1.47}, "mean_basin_volumes_Å3": {"Be": 3.8, "Po": 46.8}}, "ground_state": {"method": "r²SCAN", "program": "our DFT code", "energy_above_hull_meV_per_atom": 0, "magnetic_order": "none"}, "repeats": [{"of": "Bader's analysis", "report": ["The program critic2 divided VASP's r²SCAN density of our DFT code's structure among the atoms by Bader's method.", "Bader charges, in e, as each element's mean: Be +1.45 and Po −1.45."]}], "run_times": {"this_property": ["Our DFT code, r²SCAN single point with Bader charges (2 atoms, 9×9×9 k-mesh): 3 s on 4 vCPUs (AMD EPYC)."]}}